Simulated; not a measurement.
{"formula": "Pr3Si6N11", "space_group": "P4bm", "property": "phonon spectrum", "method": {"name": "harmonic phonons by finite displacements in r²SCAN", "program": "Our DFT code for the forces and phonopy 4.13 for the interpolation, with our own scripts for the force constants and sums", "known_error": "In our tests of r²SCAN on insulators without moments, the highest optical frequency at Γ, without any longitudinal shift, was typically 1.3% from the measured one (91 crystals) and the entropy at 298 K 1.2% (62), with nine in ten within about 6 and 4%, but one soft polar mode was 30% too low."}, "notes": ["The force constants are from frozen waves at 6 distinct wavevectors, on a superlattice that is at least 9 Å across.", "The LO–TO splitting is from Born charges and ε∞ found by perturbation theory in our DFT code with r²SCAN.", "The optical frequencies at Γ are without the shift of the longitudinal modes.", "On a superlattice under 10 Å across the displacements may be off by 5% or more, since it has few of the long waves on which they rest.", "The sums over the modes are given whether or not the crystal survives to each temperature, and leave out anharmonicity and thermal expansion.", "The sums also lack the part of the 4f electrons that are held in the core.", "An instability between the calculated wavevectors could be missed, as could a weak one to a uniform strain.", "The Debye temperature is that of a Debye spectrum with the same mean frequency, and can lie far from the usual one, which rests on the sound waves.", "The dispersion's lines are in the reciprocal axes of the conventional cell, and run from Γ up to the wave that doubles the primitive cell. A point with * is interpolated, which is least sure for the lowest branches, and can make a real mode imaginary. At ζ = 0 the longitudinal modes have their shift for that direction. On a superlattice under 10 Å across, a low mode with * can be off by half or more, as one was in our test of HfVGe. Only the lowest and the highest modes are listed, and … stands for the rest.", "Our tests of these vibrations against measurement had no crystal with a partly filled 4f shell in the core.", "The remaining notes are on the crystal's structure and ground state.", "Pr is calculated as trivalent, with its 4f electrons held in the core, so their moment and levels are left out. Its PAW file is pslibrary's, regenerated with an added f projector that was set by agreement with VASP.", "The gap in r²SCAN is usually too narrow, but the 4f levels that are left out, above all Pr's and Tb's, can really lie inside a wide gap, and make the real one narrower still."], "values": {"has_imaginary_modes": false, "highest_frequency_cm-1": 1181, "optical_frequencies_at_gamma_cm-1": [81, 81, 89, 108, 111, 117, 117, 119, 134, 146, 158, 158, 166, 166, 183, 183, 198, 199, 199, 203, 203, 214, 218, 238, 240, 247, 247, 260, 273, 273, 285, 291, 295, 303, 305, 305, 317, 317, 336, 354, 365, 365, 402, 404, 404, 408, 410, 420, 424, 424, 438, 446, 446, 449, 449, 473, 476, 476, 491, 493, 493, 496, 511, 521, 521, 546, 551, 551, 556, 568, 570, 575, 575, 602, 629, 629, 646, 648, 652, 654, 654, 679, 694, 711, 711, 714, 714, 715, 732, 755, 760, 828, 842, 842, 852, 860, 861, 861, 890, 920, 927, 927, 938, 938, 939, 945, 958, 965, 978, 995, 995, 1004, 1016, 1016, 1047, 1162, 1162], "highest_longitudinal_frequency_at_gamma_cm-1": 1181, "frequencies_at_zone_boundary_cm-1": {"X": [63, 63, 79, 79, 86, 86, 101, 101, 118, 118, 132, 132, 143, 143, 158, 158, 171, 171, 189, 189, 197, 197, 210, 210, 219, 219, 228, 228, 253, 253, 259, 259, 280, 280, 291, 291, 314, 314, 322, 322, 328, 328, 368, 368, 380, 380, 389, 389, 413, 413, 418, 418, 433, 433, 450, 450, 464, 464, 469, 469, 490, 490, 501, 501, 513, 513, 518, 518, 540, 540, 560, 560, 562, 562, 590, 590, 605, 605, 635, 635, 650, 650, 662, 662, 698, 698, 704, 704, 713, 713, 733, 733, 755, 755, 838, 838, 854, 854, 860, 860, 887, 887, 923, 923, 933, 933, 943, 943, 957, 957, 973, 973, 1000, 1000, 1013, 1013, 1044, 1044, 1171, 1171], "M": [72, 72, 81, 81, 82, 82, 105, 105, 111, 111, 138, 138, 147, 147, 158, 158, 168, 168, 185, 185, 199, 199, 200, 200, 215, 215, 243, 243, 247, 247, 257, 257, 268, 268, 282, 282, 313, 313, 350, 350, 351, 351, 368, 368, 372, 372, 380, 380, 401, 401, 409, 409, 428, 428, 461, 461, 461, 461, 477, 477, 488, 488, 500, 500, 514, 514, 521, 521, 537, 537, 550, 550, 571, 571, 588, 588, 600, 600, 622, 622, 657, 657, 680, 680, 688, 688, 705, 705, 711, 711, 735, 735, 752, 752, 844, 844, 852, 852, 860, 860, 886, 886, 923, 923, 926, 926, 943, 943, 967, 967, 970, 970, 995, 995, 1015, 1015, 1044, 1044, 1171, 1171], "Z": [84, 85, 85, 95, 95, 108, 109, 120, 125, 125, 128, 130, 152, 152, 155, 165, 165, 171, 173, 194, 206, 206, 222, 232, 232, 247, 248, 252, 252, 260, 278, 285, 285, 296, 300, 300, 306, 318, 331, 331, 336, 361, 361, 361, 366, 375, 376, 376, 383, 385, 397, 397, 401, 412, 420, 434, 445, 455, 455, 466, 466, 488, 488, 490, 500, 505, 510, 510, 534, 538, 538, 544, 564, 564, 583, 584, 600, 618, 618, 632, 647, 655, 669, 669, 690, 706, 729, 729, 735, 753, 753, 771, 780, 811, 827, 837, 837, 853, 866, 866, 866, 903, 912, 923, 923, 938, 945, 945, 946, 964, 975, 994, 995, 995, 1024, 1024, 1035, 1036, 1146, 1146], "R": [85, 85, 98, 98, 103, 103, 108, 108, 129, 129, 139, 139, 149, 149, 158, 158, 161, 161, 175, 175, 221, 221, 226, 226, 241, 241, 255, 255, 263, 263, 272, 272, 286, 286, 300, 300, 310, 310, 328, 328, 349, 349, 355, 355, 370, 370, 374, 374, 389, 389, 400, 400, 409, 409, 434, 434, 447, 447, 457, 457, 475, 475, 488, 488, 504, 504, 511, 511, 532, 532, 543, 543, 567, 567, 589, 589, 595, 595, 636, 636, 648, 648, 674, 674, 690, 690, 731, 731, 746, 746, 761, 761, 791, 791, 832, 832, 848, 848, 865, 865, 880, 880, 917, 917, 934, 934, 945, 945, 958, 958, 987, 987, 996, 996, 1021, 1021, 1034, 1034, 1147, 1147], "A": [92, 92, 92, 92, 93, 93, 118, 118, 127, 127, 134, 134, 146, 146, 161, 161, 166, 166, 193, 193, 219, 219, 221, 221, 228, 228, 252, 252, 266, 266, 268, 268, 294, 294, 308, 308, 317, 317, 321, 321, 331, 331, 362, 362, 363, 363, 380, 380, 398, 398, 401, 401, 415, 415, 434, 434, 437, 437, 462, 462, 471, 471, 483, 483, 499, 499, 504, 504, 540, 540, 546, 546, 570, 570, 595, 595, 595, 595, 636, 636, 643, 643, 680, 680, 687, 687, 724, 724, 747, 747, 778, 778, 778, 778, 833, 833, 847, 847, 870, 870, 874, 874, 921, 921, 926, 926, 944, 944, 975, 975, 980, 980, 994, 994, 1017, 1017, 1036, 1036, 1147, 1147]}, "dispersion_cm-1": {"(ζ, 0, 0)": {"ζ = 0": [0, 0, 0, 81, 81, 89, 108, 111, 117, 119, 120, 134, 146, 158, 159, 166, 170, 183, "…", 1016, 1041, 1047, 1162, 1181], "ζ = 1/4*": [35, 44, 62, 78, 82, 88, 105, 109, 110, 122, 123, 135, 141, 155, 161, "…", 1015, 1042, 1046, 1165, 1178], "ζ = 1/2": [63, 63, 79, 79, 86, 86, 101, 101, 118, 118, 132, 132, 143, 143, 158, 158, 171, 171, 189, 189, 197, 197, 210, 210, 219, 219, 228, 228, 253, 253, "…", 973, 973, 1000, 1000, 1013, 1013, 1044, 1044, 1171, 1171]}, "(ζ, ζ, 0)": {"ζ = 0": [0, 0, 0, 81, 81, 89, 108, 111, 117, 119, 120, 134, 146, 158, 159, 166, 170, 183, "…", 1016, 1041, 1047, 1162, 1181], "ζ = 1/4*": [47, 48, 78, 81, 86, 93, 95, 112, 112, 119, 121, 136, 138, 156, 159, "…", 1014, 1042, 1047, 1166, 1176], "ζ = 1/2": [72, 72, 81, 81, 82, 82, 105, 105, 111, 111, 138, 138, 147, 147, 158, 158, 168, 168, 185, 185, 199, 199, 200, 200, 215, 215, 243, 243, 247, 247, "…", 970, 970, 995, 995, 1015, 1015, 1044, 1044, 1171, 1171]}, "(0, 0, ζ)": {"ζ = 0": [0, 0, 0, 81, 81, 89, 111, 111, 117, 117, 119, 134, 147, 158, 158, 166, 166, 183, 198, 199, 199, 203, 203, "…", 1004, 1016, 1016, 1032, 1047, 1162, 1162], "ζ = 1/4*": [65, 65, 88, 89, 89, 100, 110, 119, 120, 120, 127, 128, 148, 155, 155, 170, 170, 177, 182, 197, "…", 999, 1019, 1019, 1034, 1041, 1154, 1154], "ζ = 1/2": [84, 85, 85, 95, 95, 108, 109, 120, 125, 125, 128, 130, 152, 152, 155, 165, 165, 171, 173, 194, "…", 995, 995, 1024, 1024, 1035, 1036, 1146, 1146]}}, "density_of_states": {"bin_width_cm-1": 100, "percent_of_modes": [5, 12, 13, 11, 13, 11, 7, 7, 7, 10, 4, 2]}, "mean_frequency_cm-1": 513, "mean_frequency_by_element_cm-1": {"Pr": 140, "Si": 536, "N": 603}, "debye_temperature_of_the_mean_frequency_K": 985, "widest_gap_cm-1": 99, "branch_groups": [{"branches": 94, "range_cm-1": [0, 811], "kinetic_energy_percent": {"N": 48, "Si": 33, "Pr": 19}}, {"branches": 20, "range_cm-1": [827, 1004], "kinetic_energy_percent": {"N": 81, "Si": 19}}, {"branches": 2, "range_cm-1": [1011, 1024], "kinetic_energy_percent": {"N": 84, "Si": 15}}, {"branches": 2, "range_cm-1": [1032, 1047], "kinetic_energy_percent": {"N": 80, "Si": 19}}, {"branches": 2, "range_cm-1": [1146, 1181], "kinetic_energy_percent": {"N": 83, "Si": 17}}], "zero_point_energy_meV_per_atom": 95.5, "vibrational_free_energy_meV_per_atom": {"50 K": 95, "100 K": 94, "200 K": 89, "298 K": 77, "600 K": 12, "1000 K": -125}, "vibrational_entropy_J_per_K_mol_atoms": {"50 K": 0.7, "100 K": 3.0, "200 K": 8.5, "298 K": 13.8, "600 K": 26.9, "1000 K": 38.5}, "isochoric_heat_capacity_J_per_K_mol_atoms": {"50 K": 1.8, "100 K": 5.2, "200 K": 11.2, "298 K": 15.5, "600 K": 21.4, "1000 K": 23.5}, "isochoric_specific_heat_at_298_K_J_per_g_K": 0.416, "mean_on_site_force_constant_N_per_m": {"Pr": 202, "Si": 567, "N": 365}, "rms_displacement_along_one_axis_at_298_K_Å": {"Pr": 0.064, "Si": 0.053, "N": 0.068}, "rms_displacement_along_one_axis_at_0_K_Å": {"Pr": 0.031, "Si": 0.038, "N": 0.052}, "rms_displacement_by_axis_at_298_K_Å": {"Pr": {"c": 0.074, "perpendicular to c": 0.058}, "Si": {"c": 0.053, "perpendicular to c": 0.053}, "N": {"c": 0.067, "perpendicular to c": 0.069}}}, "structure": {"cell": {"a": 10.131, "c": 4.861}, "sites": [["Pr", "2a", 0, 0, 0], ["Pr", "4c", 0.1817, 0.6817, 0.0173], ["Si", "4c", 0.383, 0.883, 0.0502], ["Si", "8d", 0.0788, 0.2093, 0.5404], ["N", "2b", 0.5, 0, 0.0774], ["N", "4c", 0.3464, 0.8464, 0.7046], ["N", "8d", 0.0754, 0.2312, 0.188], ["N", "8d", 0.0797, 0.8211, 0.6489]], "relaxed_in": "r²SCAN", "starting_structure": "a measured one from the Crystallography Open Database"}, "ground_state": {"method": "r²SCAN", "program": "our DFT code", "energy_above_hull_meV_per_atom": 0, "magnetic_order_without_4f_moments": "none"}, "notes_on_the_results": {"notes": ["The zone's boundary is listed only where a wave doubles the cell. The softest mode there has 75% of its kinetic energy on Pr, 13% on Si and 12% on N, and moves the atoms mostly along c. Pr moves furthest."]}, "run_times": {"this_property": ["Our DFT code, r²SCAN single point (40 atoms, 32 k-points): 41 s on 4 vCPUs (AMD EPYC).", "Our DFT code, r²SCAN single point, 147 runs: from 15 s (40 atoms, 32 k-points) to 48 s (80 atoms, 16 k-points) on 16 vCPUs (AMD EPYC), summing to 79 min.", "Our DFT code, r²SCAN DFPT permittivity and Born charges with their ground state (40 atoms, 24 k-points, 96-point k-mesh for the field's response in a reduced basis): 3.4 min on 16 vCPUs (AMD EPYC).", "phonopy, phonon spectrum and thermal properties from given force constants (40 atoms): 8 s on 4 vCPUs (AMD EPYC).", "phonopy, phonon density of states from given force constants (40 atoms): 4 s on 4 vCPUs (AMD EPYC).", "phonopy, phonon dispersion from given force constants (40 atoms): 3 s on 4 vCPUs (AMD EPYC).", "Together these used 22 vCPU-hours."]}}